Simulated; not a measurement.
{"property": "capture of carriers at a defect's level", "host": "bixbyite In₂O₃", "formula": "In2O3", "space_group": "Ia-3", "defect": "N on a site of O", "symbol": "N_O", "level": "(+1/0)", "series": ["Capture at the levels of N_O in bixbyite In₂O₃", "Capture at the (+1/0) level of N_O in bixbyite In₂O₃, alone and with a neighbouring defect", "Capture at the (+1/0) level of defects on a site of O in bixbyite In₂O₃", "Capture at the (+1/0) level of N on an anion's site, in several hosts"], "method": "Every value is calculated by DFT, and not measured, in our plane-wave PAW DFT code. Each is under its method's name: the screened hybrid HSE06; DD-r²SCAN, which is r²SCAN with a share of 1/ε∞ = 0.232 of unscreened exact exchange; the middle-range hybrid HISS; or plain r²SCAN, whose gap is too narrow. The cell has 160 sites, on r²SCAN's lattice, with one mean-value k-point and smooth cutoffs centred on 510 eV (HSE06 and HISS) and 540 eV (DD-r²SCAN and r²SCAN). Each charge's start came from a search of many sites, shapes and spins in r²SCAN and HSE06, on an earlier build. HSE06 relaxed those starts. To find two states that a downhill path joins, one charge's structure is then given the other charge and relaxed. Each method relaxed both states at those spins, and followed each along the line through the minima, with closed shells kept unpolarised. Lower electronic states were searched for at both minima's structures, and not at the other points. The points take a looser SCF tolerance than the default, which moved a test's energy by under 0.2 meV. Where the carrier leaves its orbital on the defect, the difference of the two curves is extended as a straight line. Levels have Kumagai and Oba's correction (Phys. Rev. B 89, 195205), and count from that method's own band edges. The ions beyond the cell are added, as a second vibration that a point charge displaces, to the relaxation energies, Huang–Rhys factors, light, barriers and cross-sections. Cross-sections follow Alkauskas, Yan and Van de Walle (Phys. Rev. B 90, 075202), on each method's anharmonic curves. All take HSE06's electron–phonon coupling with the bands within 26 meV of the edge, uncorrected for the cell's charge, and a point charge's Sommerfeld factor at HSE06's harmonic mean mass. That analysis is by our own code. There is no spin–orbit coupling, dispersion term, vibrational entropy or narrowing of the gap by vibrations.", "lab_check": {"result": "This kind missed most of the marks that were set before it was compared with measurements. Only its levels passed. The figures are HSE06's, mostly for Si, Ge and GaN, and no gate oxide or silicon nitride was checked.", "levels": "Passed in HSE06 and DD-r²SCAN, and missed in the other two. 55 of 57 were found, and missed by 0.13 eV on average (10% of the gap), and by up to 0.67. DD-r²SCAN's missed by 0.13, HISS's by 0.18 and r²SCAN's by 0.28. Differences within a host missed by 0.14 eV, which is 90% of their mean size, though those over 0.2 eV had the right sign in 93% of pairs. The only three in oxides (Ga₂O₃ and ZnO) were all about 0.4 eV too shallow (34 to 71% of their depth). HSE06's gaps of GaN and AlN are 8% too narrow, and the other hybrids' 5 to 16% too wide. Oxides' gaps may be further off.", "relaxation_energies": "Missed. 20 were too large by 0.17 eV on average (53% of the measured mean), as an offset and not a factor, and the other hybrids' were larger still. In GaN about 0.07 eV of that comes from how the measured ones are defined. Changes within a host were good to 28%, and those over 0.1 eV had the right sign in 96% of pairs. Ten phonon energies were 37% too low, largely as they leave out the ions beyond the cell.", "light": "Missed. All 16 energies were too low, by 0.45 eV on average (17%; DD-r²SCAN's missed by 12% and HISS's by 11%) and by up to 1.3 in ZnO, though changes over 0.2 eV within a host all had the right sign. Ten widths in GaN were within 11% on average, but their order was unreliable.", "cross_sections": "Missed badly. 30 of 44 got a value. The 16 that release under three times their relaxation energy were off by a median factor of 10, and by up to 10⁵. The other 14 were off by a median factor of about 6,000, and by up to 10¹⁰ or more, nearly all too low, as were all 7 at attractive centres.", "barriers": "Missed. The cross-sections' own had a value for only 11, which missed by 0.02 eV on average, or as much as their size. Of the 16 classical barriers on the curves, 8 were under 0.1 eV, and the rest were 0.12 to 2.3 eV. So a high barrier or a small cross-section here doesn't show that the real capture is slow."}, "known_error": "A random sample, of 69 levels of 25 defects, was repeated in HSE06 in a cell about twice as large, at one k-point. In gaps over 2 eV the levels moved by 0.3% of the gap on average, the relaxation energies by 1.5% of their mean and the barriers by 5% of theirs. In narrower gaps those were 1.3%, 7% and 27%, the last mostly in a few cases. Cross-sections typically moved under twofold, but at worst by over 10⁵ (in Ge). By the later, fuller set of those repeats, about one in nine distances between the minima, and one in seven Huang–Rhys factors, moved by 10% or more. Searching 26 crossings in all coordinates changed their barriers by about 20% of their mean, and lowered 5 by over 0.1 eV. In a small cell, VASP's HSE06 repeated 172 sums of the two relaxation energies to 0.3% of their mean in the wider gaps, and to 0.5% in the narrower. In one more it ended in another electronic state, and was 55% higher. A barrier that rests on an extended curve is rough. Searching 61 defects again, with three times the random moves, found a lower state at 7 of their 183 stable charges (4%).", "definitions": "Q is the mass-weighted distance along the straight line from the higher charge's minimum (x = 0) to the lower's (x = 1). A charge's relaxation energy is its energy at the other's structure above its own minimum. Its phonon energy is from the cell's curvature along Q about that minimum, and its Huang–Rhys factor counts the phonons in its relaxation. A barrier on the curves is the least classical energy at which the two states meet, with the carrier at its band's edge. Tunnelling or a crossing off the line can make a real activation energy far lower, and a repulsive centre's field adds to it. Marcus's is (released − λ)²/4λ, for the mean relaxation energy λ, where the two are within twofold. A capture is inverted if it releases more than the final charge's relaxation energy. Light's energies are vertical ones, between the level and that band's edge. They're given where they lie in the gap and both charges keep the carrier on the defect, and don't show that it glows. A width is at half height, for a Gaussian. It takes one vibration along the line for all those in the cell, and so is narrower than they would give wherever soft and stiff ones both take part. A cross-section is for direct capture by many phonons alone, into one final structure, and is the coefficient over √(3kT/m), with the density-of-states mass. It leaves out capture through excited or hydrogen-like states, other vibrations, Auger capture and light, so a real one can be far larger. The carrier is taken to be in its band, though many oxides trap holes by themselves. A host's atom between the sites, with an empty site beside it, has sometimes just swung aside by about 1 Å, with its bonds whole. A small v is a vacancy.", "notes_with_values_in_HSE06_unless_they_name_another_method": ["In this host HSE06 traps a hole with no defect, about 0.12 eV from its band's edge. So a defect binds one only by as much as its level is deeper than that.", "Some of these results are doubtful; see the notes after them."], "band_gap_eV": {"HSE06": 2.6, "DD-r²SCAN": 3.52, "HISS": 3.55, "r²SCAN": 1.67}, "level_above_valence_band_eV": {"HSE06": 1.46, "DD-r²SCAN": 1.66, "HISS": 1.83, "r²SCAN": 0.54}, "distance_between_the_minima_u½Å": {"HSE06": 5.76, "DD-r²SCAN": 5.67, "HISS": 5.86, "r²SCAN": 5.53}, "longest_move_of_an_atom_Å": {"HSE06": 0.8, "DD-r²SCAN": 0.8, "HISS": 0.82, "r²SCAN": 0.76}, "part_of_each_relaxation_energy_from_ions_beyond_the_cell_eV": 0.22, "states": [{"charge": 1, "net_spin_μB": 0, "structure_in_HSE06": "One N lies 0.77 Å from a 4-fold site of O, with 1 O at 1.56 Å and 3 In at 2.10 to 2.28 Å. Of the host's other atoms, these have drawn apart: O–In from 2.23 to 3.11 Å.", "relaxation_is_a_rough_one_from_an_extended_curve_in": "r²SCAN", "relaxation_energy_eV": {"HSE06": 1.95, "DD-r²SCAN": 2.0, "HISS": 2.28, "r²SCAN": 1.24}, "phonon_energy_meV": {"HSE06": 59, "DD-r²SCAN": 58, "HISS": 63, "r²SCAN": 52}, "Huang_Rhys_factor": {"HSE06": 32.0, "DD-r²SCAN": 34.0, "HISS": 36.0, "r²SCAN": 23.0}}, {"charge": 0, "net_spin_μB": 1, "structure_in_HSE06": "One N lies on a 4-fold site of O, with 4 In at 2.13 to 2.48 Å.", "relaxation_is_a_rough_one_from_an_extended_curve_in": "HSE06, DD-r²SCAN, HISS and r²SCAN", "relaxation_energy_eV": {"HSE06": 3.78, "DD-r²SCAN": 4.1, "HISS": 4.47, "r²SCAN": 3.36}, "phonon_energy_meV": {"HSE06": 36, "DD-r²SCAN": 38, "HISS": 38, "r²SCAN": 35}, "Huang_Rhys_factor": {"HSE06": 100.0, "DD-r²SCAN": 110.0, "HISS": 110.0, "r²SCAN": 93.0}}], "electron_capture": {"reaction": "N_O(+1) + e⁻ → N_O(0)", "centre": "attractive", "energy_released_eV": {"HSE06": 1.15, "DD-r²SCAN": 1.86, "HISS": 1.72, "r²SCAN": 1.13}, "barrier_rests_on_an_extended_curve_in": "DD-r²SCAN", "Marcus's_barrier_eV": {"HSE06": 0.26, "HISS": 0.2}, "no_cross_section": "No usable electron–phonon coupling was obtained."}, "hole_capture": {"reaction": "N_O(0) + h⁺ → N_O(+1)", "centre": "neutral", "energy_released_eV": {"HSE06": 1.46, "DD-r²SCAN": 1.66, "HISS": 1.83, "r²SCAN": 0.54}, "barrier_on_the_curves_eV": {"DD-r²SCAN": 0.09}, "Marcus's_barrier_eV": {"HSE06": 0.17, "HISS": 0.18}, "no_cross_section": "No usable electron–phonon coupling was obtained."}, "agreement_between_methods": {"the_level_lies": {"in the gap's upper half": "HSE06 and HISS", "in the gap's lower half": "DD-r²SCAN and r²SCAN"}, "the_lower_barrier_on_the_curves_is": {"the hole's": "HSE06, DD-r²SCAN, HISS and r²SCAN"}, "the_electron's_capture_is": {"not inverted": "HSE06, DD-r²SCAN, HISS and r²SCAN"}, "the_hole's_capture_is": {"not inverted": "HSE06, DD-r²SCAN, HISS and r²SCAN"}, "range_of_λ_among_the_hybrids_as_percent_of_its_mean": 16}, "atoms_in_HSE06": {"orbital_that_takes_the_carrier": "By Löwdin's projections at x = 0.43 and one k-point, which can make like atoms differ, it has 54% on N1 (mostly p) and 24% on O1 (mostly p), and 1% on the half of the atoms that is furthest from the defect.", "bonds_and_near_distances_that_change_most_Å_from_+1_to_0": ["O1–N1 1.555 → 2.838", "O1–In6 3.105 → 2.208", "In4–N1 3.117 → 2.482", "In1–O1 2.288 → 2.169", "In1–O2 2.143 → 2.251", "O1–In5 2.303 → 2.196"], "columns": "atom | place at x = 0, in Å from the defect's middle | move to x = 1, in Å | moments at x = 0 and 1, in μB | Bader charges likewise", "nearest_atoms": ["N1 | 0.00 0.00 0.00 | 0.15 0.39 0.42 | 0.00 0.73 | -0.93 -1.18", "O1 | -0.13 -1.03 -1.15 | 0.36 -0.46 -0.54 | 0.00 0.04 | -0.95 -1.31", "In1 | 1.99 -0.46 -0.50 | -0.18 -0.05 -0.07 | 0.00 0.02 | 1.92 1.92", "In2 | -1.10 -0.58 1.88 | -0.01 0.07 0.09 | 0.00 0.02 | 1.92 1.93", "In3 | -1.12 1.96 -0.28 | -0.01 0.07 0.05 | 0.00 0.01 | 1.93 1.93", "In4 | 1.52 1.76 2.08 | -0.04 -0.02 -0.04 | 0.00 0.04 | 1.93 1.94", "O2 | 3.01 0.98 0.71 | -0.03 -0.04 -0.04 | 0.00 0.03 | -1.31 -1.30", "O3 | 0.33 3.08 0.98 | 0.02 0.12 0.04 | 0.00 0.04 | -1.30 -1.30", "In5 | -1.19 -3.05 -0.84 | 0.09 0.01 -0.06 | 0.00 0.00 | 1.97 1.97", "In6 | 1.50 -2.75 -3.17 | -0.07 0.05 0.07 | 0.00 0.00 | 1.94 1.97"]}, "curves_in_HSE06": {"columns": "x | Q in u½Å | the cell's energy in eV above its own minimum, of N_O(+1) | of N_O(0). Brackets mark a point that the curve leaves out, as one charge's electrons are changing their state there or before it, and a dash one that wasn't obtained.", "points": ["-0.32 | -1.87 | 2.675 | (4.265)", "-0.26 | -1.50 | 1.458 | (3.051)", "-0.19 | -1.08 | 0.629 | (2.225)", "-0.14 | -0.80 | 0.306 | (1.905)", "0.00 | 0.00 | 0.000 | (1.603)", "0.14 | 0.82 | 0.173 | (1.778)", "0.29 | 1.65 | 0.519 | 1.858", "0.43 | 2.47 | 0.889 | 1.199", "0.57 | 3.29 | 1.212 | 0.700", "0.71 | 4.11 | 1.461 | 0.331", "0.86 | 4.94 | 1.622 | 0.090", "1.00 | 5.76 | 1.724 | 0.000", "1.18 | 6.81 | 1.986 | 0.193", "1.31 | 7.56 | 2.434 | 0.651", "1.43 | 8.25 | 3.219 | 1.462", "1.54 | 8.89 | 4.406 | 2.675"]}, "host_crystal": {"primitive_cell_Å": ["5.0785 5.0785 5.0785", "5.0785 -5.0785 -5.0785", "-5.0785 5.0785 -5.0785"], "supercell_matrix": [[-1, 1, 0], [-1, -1, -2], [-1, -2, -1]], "nearest_image_Å": 14.4, "means_over_directions_in_r²SCAN": {"optical_permittivity": 4.31, "static_permittivity": 10.5, "mean_longitudinal_optical_phonon_meV": 70}, "masses_of_one_band_and_valley_in_HSE06": {"electron": {"density_of_states": 0.22, "harmonic_mean": 0.22}, "hole": {"density_of_states": 5.0, "harmonic_mean": 4.4}}}, "notes_on_the_results": {"notes_with_values_in_HSE06_unless_they_name_another_method": ["N_O(+1) is never the lowest charge (a negative U), by at least 0.04 eV: +2 and 0 are equal at 1.50 eV from the valence band's edge.", "At the other charge's structure N_O(+1) has a lower electronic state than the one whose values are given: by 0.73 eV in HSE06 (net spin 2 μB), 0.98 eV in DD-r²SCAN (net spin 2 μB) and 0.95 eV in HISS (net spin 2 μB).", "When the lowest N_O(+1) was given an electron, a carrier stayed spread over the cell as it relaxed.", "In HSE06, DD-r²SCAN, HISS and r²SCAN an atom moves by over 0.6 Å, so one straight vibration describes the change only roughly."]}, "run_times": ["HSE06 relaxation and search for lower electronic states in our DFT code, 4 runs (160 atoms): 23 to 30 s each on one H100.", "HSE06 in our DFT code: both charges' relaxations, the points of both curves, and the searches for lower electronic states (160 atoms): 311 s on one H100.", "HSE06 relaxation of the perfect supercell, and band edges in the primitive cell, in our DFT code (160 atoms): 18 s on one H200.", "DD-r²SCAN in our DFT code: both charges' relaxations, the points of both curves, and the searches for lower electronic states (160 atoms): 449 s on one H100.", "DD-r²SCAN relaxation of the perfect supercell, and band edges in the primitive cell, in our DFT code (160 atoms): 17 s on one H100.", "HISS in our DFT code: both charges' relaxations, the points of both curves, and the searches for lower electronic states (160 atoms): 432 s on one H100.", "HISS relaxation of the perfect supercell, and band edges in the primitive cell, in our DFT code (160 atoms): 38 s on one H200.", "r²SCAN in our DFT code: both charges' relaxations, the points of both curves, and the searches for lower electronic states (160 atoms): 1,382 s on 32 vCPUs (AMD EPYC 9755).", "r²SCAN relaxation of the perfect supercell, and band edges in the primitive cell, in our DFT code (160 atoms): 28 s on 32 vCPUs (AMD EPYC)."]}